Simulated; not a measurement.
{"material": "amorphous SiO₂/largely crystalline HfO₂ with an oxide layer of 75% Ge and 25% Pm", "family": "dipole layers between amorphous silica and largely crystalline hafnia", "design": {"dopant": "Ge", "codopant": "Pm", "share": 25}, "added_cations_1e14_per_cm2": {"Ge": 5.44, "Pm": 1.81}, "method": "Learned potentials made this structure. NEP89 quenched the two films, and PET-MAD relaxed them, and then, with every mass set to 25 u, melted the middle of the stack at 5000 K, held it at 3200 K for 4.5 ps, cooled it to 1400 K in 9 ps and then to 100 K, and relaxed it. r²SCAN in our DFT code at 500 eV (PAW, Γ point, dipole correction) then relaxed it for up to 12 steps, towards 0.12 eV/Å. Atoms tagged 0 stayed where the potentials put them, and those tagged 2 moved as one body. The undoped stacks' and crystalline oxides' values were calculated beforehand in our DFT code, with the same PAW files. A threshold shift is the vacuum step of a blank, which is the same stack with a layer of HfO₂, less this stack's. The learned potential is poor for open 4f shells, so it melted La in place of Pm, and only the DFT relaxation tells the two apart. There Pm is trivalent, with its 4f electrons held in the core, so their levels are left out of the gap.", "check_against_measurements": "This method missed its check: for six elements, differences between mean shifts were 0.32 V off, where 0.25 was allowed and predicting no change gives 0.44. That supports a large change's direction, and not its size. The other quantities are unchecked. No measured shift was compared for Ge. No measured shift was compared for Pm.", "limits": "There is no silicon channel, gate metal or fixed charge, and the layer was put at the interface by hand. The potentials have no explicit long-range electrostatics. PET-MAD's energies favour large dipoles more than r²SCAN's do, so it probably exaggerates differences between layers. The slab's free faces can set its gap. The melt's height is fixed by an assumed volume for each oxide, which the added thickness mostly repeats.", "note": "This is one small glass. Its step scatters from glass to glass by 0.6 to 1.2 V, depending on the layer, so only the mean of many is a prediction. A state's shares are as our DFT code divides it among the atoms, and another division would give other shares.", "caution": "Some of these results are doubtful; see the notes after them.", "zero_of_the_shifts": "The blank only adds HfO₂ to HfO₂, which should shift nothing, yet its vacuum step lies 0.26 ± 0.05 V from that of the stack with no layer, for an unknown cause. So the zero of these shifts is unsure by about that much, and those from the blank were mostly more negative than the measured ones. This layer's mean shift is negative from the blank and positive from the stack with no layer, so the calculation doesn't show which way it moves a threshold.", "threshold_shift_of_all_cells_V": {"mean": -0.128, "standard_error": 0.075, "cells": 126, "mean_from_the_stack_with_no_layer": 0.147}, "r2SCAN": {"vacuum_step_hafnia_less_silica_eV": -1.732, "slab_gap_eV": 3.354, "highest_filled_state_shares": {"O": 0.94, "Si": 0.0, "Hf": 0.06, "Ge": 0.0, "Pm": 0.0}, "lowest_empty_state_shares": {"O": 0.55, "Si": 0.03, "Hf": 0.09, "Ge": 0.33, "Pm": 0.01}, "threshold_shift_V": 0.238, "largest_force_left_eV_per_angstrom": 0.066, "dopants": {"Ge": {"effective_coordination_number": 3.9, "oxygen_bond_angstrom": 1.754, "share_of_its_oxygens_on_Si": 0.59, "share_of_its_oxygens_on_Hf": 0.32}, "Pm": {"effective_coordination_number": 5.06, "oxygen_bond_angstrom": 2.378, "share_of_its_oxygens_on_Si": 0.45, "share_of_its_oxygens_on_Hf": 0.45}}, "Si_O_Si_bridges": 39, "oxygens_on_one_Si": 18, "O_O_bonds": 0}, "HSE06_on_that_structure": {"vacuum_step_hafnia_less_silica_eV": -1.84, "slab_gap_eV": 4.434}, "structure_from_the_learned_potentials": {"cell_angstrom": [10.5, 10.5, 29.0], "elements": "O Si Si O O Si Si O O Si O O Si O O O O O Si O O O O O O O O O Si O O Si O O O Si Si O O O Si O O O Si O O Si O O Si Si Si O Si O O O O Si O O Si Si Si O Si Si O O O O Hf Hf O Hf Hf O O O Hf Hf O O O O O O O O O O Hf O O O Hf Hf Hf O O O O O O Hf O Hf O O O O O O O O O Hf Hf Hf O O O Hf O O O Hf O O Hf Hf Hf O O Hf O O Hf O O Hf O Hf O O O Ge O Pm Ge O O O O O O O O Ge Pm Ge O O O Ge Ge", "tags": "10001011111010010011000010101010111011110000100001011100011010100010011012111211221212221212222112122111222112121122222121111112121121222211112211111111111111111111111", "positions_angstrom": [[10.342, 0.175, 9.803], [2.773, 7.508, 6.041], [5.548, 6.995, 6.845], [3.584, 1.217, 7.786], [2.374, 0.864, 10.21], [3.217, 6.475, 8.551], [10.09, 5.508, 10.575], [5.346, 2.868, 13.685], [4.689, 10.152, 9.852], [7.217, 5.957, 15.079], [8.294, 2.435, 9.332], [2.497, 7.604, 7.64], [6.403, 1.944, 12.928], [8.548, 8.969, 5.883], [0.393, 4.509, 6.619], [0.432, 1.855, 11.846], [6.854, 7.806, 7.357], [10.115, 5.268, 8.982], [3.784, 0.952, 9.392], [5.373, 6.405, 11.581], [9.142, 8.653, 8.453], [6.147, 5.694, 6.083], [2.276, 0.732, 5.653], [8.913, 0.657, 7.42], [1.55, 7.28, 12.634], [10.33, 0.14, 5.275], [1.014, 5.092, 11.223], [8.212, 4.478, 7.326], [0.913, 0.618, 10.978], [4.796, 1.503, 5.503], [6.6, 4.138, 10.257], [2.027, 4.667, 6.573], [3.104, 6.76, 10.161], [3.418, 8.56, 15.803], [4.794, 2.173, 9.79], [0.05, 9.358, 8.873], [5.266, 3.673, 9.488], [8.423, 9.744, 15.545], [8.108, 6.88, 16.107], [3.153, 0.059, 14.232], [6.69, 4.342, 6.784], [7.545, 0.778, 5.159], [4.416, 7.71, 5.888], [2.776, 3.269, 6.163], [6.085, 10.229, 10.726], [5.593, 3.934, 7.926], [2.401, 5.958, 5.605], [9.656, 5.201, 7.435], [9.346, 6.672, 6.824], [9.052, 4.396, 11.142], [8.824, 0.057, 5.888], [1.602, 5.647, 12.65], [4.211, 9.4, 14.704], [0.971, 8.319, 9.71], [1.202, 10.078, 5.981], [2.55, 5.073, 8.061], [4.798, 6.534, 8.205], [9.749, 7.0, 11.165], [4.112, 4.52, 10.19], [6.364, 1.635, 5.916], [7.64, 2.598, 12.041], [6.475, 1.238, 7.499], [7.93, 3.341, 10.64], [3.366, 1.736, 6.27], [7.773, 1.135, 8.482], [0.888, 9.844, 7.571], [3.964, 5.782, 11.162], [8.456, 7.984, 7.149], [6.737, 3.186, 5.671], [3.22, 5.338, 12.557], [7.272, 0.138, 9.684], [1.851, 8.677, 5.387], [4.817, 3.296, 19.751], [4.689, 2.134, 23.415], [3.463, 1.545, 16.574], [8.211, 3.525, 19.692], [1.104, 8.105, 19.729], [2.938, 0.985, 23.839], [1.39, 1.253, 19.082], [9.933, 4.446, 20.204], [2.936, 10.051, 22.312], [6.442, 10.05, 22.31], [6.661, 2.167, 19.765], [4.689, 3.387, 21.833], [8.086, 10.47, 18.409], [6.441, 8.677, 23.78], [9.939, 8.676, 23.791], [8.2, 8.639, 21.828], [1.837, 2.53, 14.586], [2.937, 6.238, 23.84], [6.346, 9.663, 20.195], [4.689, 0.662, 22.024], [9.936, 4.796, 22.316], [8.188, 5.914, 22.02], [6.44, 0.985, 23.838], [2.984, 9.735, 20.169], [8.407, 8.565, 19.623], [4.688, 7.384, 23.412], [0.96, 3.158, 19.634], [1.181, 8.638, 21.828], [8.191, 3.389, 21.831], [9.825, 7.322, 20.108], [7.096, 7.3, 18.858], [6.43, 4.73, 20.029], [1.188, 0.665, 22.023], [2.936, 4.798, 22.318], [4.688, 5.912, 22.025], [2.922, 0.304, 18.162], [4.624, 4.291, 18.015], [6.44, 3.426, 23.786], [1.859, 9.04, 18.014], [8.191, 0.665, 22.02], [4.646, 8.459, 13.449], [4.73, 9.698, 18.159], [1.188, 3.387, 21.836], [2.935, 8.677, 23.78], [6.439, 6.236, 23.839], [8.191, 2.132, 23.413], [6.439, 4.798, 22.315], [2.829, 5.547, 18.472], [4.69, 8.637, 21.828], [1.616, 3.956, 18.052], [2.84, 7.072, 20.086], [6.206, 0.525, 18.694], [7.692, 4.145, 17.738], [10.143, 9.918, 20.028], [4.302, 1.528, 19.127], [8.19, 7.384, 23.411], [6.574, 8.834, 11.449], [9.934, 3.424, 23.79], [10.148, 0.386, 18.203], [1.815, 7.603, 16.45], [1.185, 7.385, 23.412], [2.963, 4.244, 20.185], [9.936, 6.233, 23.84], [9.939, 10.046, 22.313], [9.939, 0.981, 23.841], [1.186, 5.913, 22.024], [4.457, 8.394, 19.735], [9.655, 8.715, 17.796], [5.594, 10.0, 15.358], [6.171, 5.783, 17.998], [2.939, 3.427, 23.791], [1.188, 2.131, 23.418], [4.546, 6.855, 18.357], [1.072, 0.401, 16.545], [9.454, 2.353, 15.932], [0.646, 8.14, 11.427], [2.819, 5.826, 16.34], [3.714, 3.938, 15.252], [2.239, 1.057, 15.381], [5.875, 5.657, 15.942], [0.168, 7.891, 15.374], [1.192, 6.68, 18.168], [7.024, 6.808, 13.7], [6.85, 1.691, 16.63], [0.849, 9.784, 11.987], [7.467, 1.243, 13.993], [0.924, 4.932, 13.879], [9.182, 8.28, 16.167], [10.17, 2.996, 13.625], [5.94, 7.68, 12.595], [9.571, 2.219, 18.961], [7.926, 4.439, 14.95], [5.82, 0.769, 11.959], [7.092, 0.355, 15.417], [8.015, 3.174, 16.289]]}, "structure_after_r2SCAN": {"cell_angstrom": [10.5, 10.5, 29.0], "elements": "O Si Si O O Si Si O O Si O O Si O O O O O Si O O O O O O O O O Si O O Si O O O Si Si O O O Si O O O Si O O Si O O Si Si Si O Si O O O O Si O O Si Si Si O Si Si O O O O Hf Hf O Hf Hf O O O Hf Hf O O O O O O O O O O Hf O O O Hf Hf Hf O O O O O O Hf O Hf O O O O O O O O O Hf Hf Hf O O O Hf O O O Hf O O Hf Hf Hf O O Hf O O Hf O O Hf O Hf O O O Ge O Pm Ge O O O O O O O O Ge Pm Ge O O O Ge Ge", "tags": "10001011111010010011000010101010111011110000100001011100011010100010011012111211221212221212222112122111222112121122222121111112121121222211112211111111111111111111111", "positions_angstrom": [[10.362, 0.173, 9.788], [2.773, 7.508, 6.041], [5.548, 6.995, 6.845], [3.584, 1.217, 7.786], [2.449, 0.746, 10.18], [3.217, 6.475, 8.551], [10.119, 5.485, 10.58], [5.58, 2.6, 13.746], [4.753, 10.062, 9.755], [7.42, 5.563, 14.693], [8.319, 2.445, 9.279], [2.497, 7.604, 7.64], [6.558, 1.736, 12.83], [8.548, 8.969, 5.883], [0.393, 4.509, 6.619], [0.555, 1.88, 11.699], [6.854, 7.806, 7.357], [10.115, 5.268, 8.982], [3.844, 0.883, 9.362], [5.473, 6.269, 11.389], [9.142, 8.653, 8.453], [6.147, 5.694, 6.083], [2.276, 0.732, 5.653], [8.913, 0.657, 7.42], [1.684, 7.275, 12.548], [10.33, 0.14, 5.275], [1.033, 5.042, 11.238], [8.212, 4.478, 7.326], [0.978, 0.58, 10.926], [4.796, 1.503, 5.503], [6.608, 4.109, 10.236], [2.027, 4.667, 6.573], [3.123, 6.725, 10.157], [3.552, 8.674, 15.75], [4.864, 2.093, 9.78], [0.05, 9.358, 8.873], [5.282, 3.613, 9.472], [8.452, 9.152, 15.076], [8.222, 6.431, 15.896], [3.29, -0.205, 13.804], [6.69, 4.342, 6.784], [7.545, 0.778, 5.159], [4.416, 7.71, 5.888], [2.776, 3.269, 6.163], [6.131, 10.12, 10.65], [5.593, 3.934, 7.926], [2.401, 5.958, 5.605], [9.656, 5.201, 7.435], [9.346, 6.672, 6.824], [9.063, 4.381, 11.133], [8.824, 0.057, 5.888], [1.712, 5.643, 12.615], [4.349, 9.239, 14.449], [0.976, 8.306, 9.694], [1.202, 10.078, 5.981], [2.55, 5.073, 8.061], [4.798, 6.534, 8.205], [9.801, 6.97, 11.201], [4.085, 4.428, 10.134], [6.364, 1.635, 5.916], [7.668, 2.494, 11.919], [6.475, 1.238, 7.499], [7.953, 3.33, 10.594], [3.366, 1.736, 6.27], [7.773, 1.135, 8.482], [0.888, 9.844, 7.571], [4.01, 5.709, 11.084], [8.456, 7.984, 7.149], [6.737, 3.186, 5.671], [3.307, 5.295, 12.491], [7.328, 0.104, 9.665], [1.851, 8.677, 5.387], [5.378, 2.937, 19.294], [5.289, 1.743, 22.969], [3.654, 1.182, 16.163], [8.821, 3.122, 19.232], [1.609, 7.762, 19.366], [3.538, 0.595, 23.394], [2.009, 0.903, 18.556], [10.531, 4.06, 19.748], [3.536, 9.66, 21.866], [7.041, 9.659, 21.864], [7.226, 1.819, 19.384], [5.288, 2.996, 21.388], [8.673, 10.15, 18.008], [7.041, 8.286, 23.334], [10.539, 8.285, 23.346], [8.799, 8.248, 21.383], [2.125, 2.389, 14.295], [3.536, 5.847, 23.395], [6.954, 9.343, 19.798], [5.289, 0.271, 21.579], [10.536, 4.405, 21.87], [8.788, 5.524, 21.575], [7.039, 0.594, 23.392], [3.649, 9.343, 19.673], [8.915, 8.204, 19.228], [5.288, 6.994, 22.966], [1.573, 2.794, 19.121], [1.78, 8.248, 21.383], [8.791, 2.998, 21.386], [10.349, 6.94, 19.682], [7.388, 7.001, 18.688], [6.985, 4.361, 19.563], [1.787, 0.275, 21.577], [3.535, 4.407, 21.873], [5.287, 5.521, 21.58], [3.546, -0.193, 17.709], [5.128, 3.959, 17.576], [7.04, 3.036, 23.341], [1.943, 8.911, 17.671], [8.79, 0.274, 21.574], [4.757, 8.053, 13.415], [5.392, 9.295, 17.731], [1.787, 2.996, 21.39], [3.534, 8.287, 23.334], [7.038, 5.846, 23.393], [8.79, 1.741, 22.968], [7.038, 4.408, 21.87], [3.371, 5.301, 18.038], [5.289, 8.246, 21.383], [2.235, 3.64, 17.54], [3.431, 6.743, 19.608], [6.806, 0.198, 18.302], [8.158, 3.765, 17.309], [10.67, 9.502, 19.665], [4.886, 1.19, 18.565], [8.79, 6.994, 22.966], [6.638, 8.721, 11.358], [10.534, 3.034, 23.344], [10.761, -0.059, 17.77], [2.038, 7.311, 16.06], [1.785, 6.995, 22.967], [3.529, 3.896, 19.729], [10.535, 5.842, 23.395], [10.538, 9.656, 21.868], [10.538, 0.59, 23.395], [1.786, 5.522, 21.579], [5.183, 7.965, 19.278], [9.94, 8.228, 17.369], [5.736, 9.9, 14.965], [6.725, 5.448, 17.577], [3.538, 3.036, 23.345], [1.787, 1.741, 22.972], [5.078, 6.509, 17.826], [1.086, 0.085, 15.886], [9.798, 2.1, 15.43], [0.687, 8.127, 11.412], [3.226, 5.702, 15.926], [4.03, 3.539, 15.217], [2.38, 0.809, 14.959], [6.121, 5.159, 15.538], [0.334, 7.454, 14.997], [1.67, 6.4, 17.784], [7.261, 6.556, 13.416], [7.254, 1.305, 16.307], [0.857, 9.773, 11.968], [7.731, 0.949, 13.698], [1.054, 4.974, 13.876], [9.358, 7.833, 15.792], [10.51, 3.041, 13.457], [6.083, 7.476, 12.442], [10.184, 1.851, 18.497], [8.238, 4.119, 14.506], [5.836, 0.618, 11.901], [7.349, -0.02, 15.05], [8.332, 2.812, 15.832]]}, "notes_on_the_results": {"known_limit": "Where our DFT code holds a lanthanide's 4f shell in the core, it uses pslibrary's PAW files with an added f projector. That projector was set by agreement with VASP, so a repeat in VASP isn't wholly independent. "}, "run_times": ["melt and quench of 2 cells with the learned potential PET-MAD, 64 runs (167 atoms): 2,065 to 4,726 s each on 4 vCPUs (AMD EPYC, Intel Xeon).", "r²SCAN relaxation in our DFT code, 127 runs (167 atoms): 105 to 1,175 s each on 16 vCPUs (AMD EPYC, Intel Xeon).", "HSE06 single point in our DFT code, 4 runs (167 atoms): 451 to 855 s each on 16 vCPUs (AMD EPYC)."]}